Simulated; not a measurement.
{"formula": "Ni2B", "space_group": "I4/mcm", "property": "dilute substitutional solute", "of": {"solute": "Hf", "on_the_site_of": "Ni"}, "method": {"name": "r²SCAN supercell, relaxed in a fixed cell and corrected for its strain", "program": "dft", "known_error": "In pure non-magnetic metals, plain r²SCAN missed 22 measured heats of solution by 0.13 eV on average and up to 0.5, 32 changes of volume by 0.6 Å³ and up to 3.8, with transition metals' the worst, and 18 bindings with a vacancy by 0.07 eV and up to 0.2, and all three heats at saturation were 0.3 to 0.7 eV too high; no compound was checked."}, "notes": ["One atom of Hf took the place of one of Ni in a supercell of 96 atoms that repeats every 9.9 Å, and the atoms were relaxed in the fixed cell."], "caution": "The crystal's structure or ground state is in some doubt; see the notes after the results.", "values": {"replaces": "Ni", "heat_of_solution_from_its_element_eV": 0.0, "chemical_potential_of_the_replaced_atom_for_that_heat_from_its_element_eV": -0.31, "heat_of_solution_at_saturation_eV": 2.28, "change_of_volume_Å3_per_solute_atom": 11.3}, "structure": {"cell": {"a": 4.927, "c": 4.215}, "sites": [["Ni", "8h", 0.169, 0.669, 0], ["B", "4a", 0, 0, 0.25]], "relaxed_in": "r²SCAN", "starting_structure": "a measured one from the Crystallography Open Database"}, "ground_state": {"method": "r²SCAN", "program": "dft", "energy_above_hull_meV_per_atom": 0, "magnetic_order": "none"}, "notes_on_the_results": {"notes": ["Its heat of solution on Ni is 0.00 eV, counted from hcp Hf (space group P6_3/mmc). That is for the growth of the host that favours the solute most, with a chemical potential, counted from the element at 0 K, of −0.31 eV for Ni, in equilibrium with solid Ni₄B₃ from the Materials Project. At saturation the heat on Ni is 2.28 eV, with chemical potentials, counted from the elements at 0 K, of −2.13 eV for Hf and −0.16 eV for Ni, in equilibrium with solid HfB₂ from the Materials Project and solid Hf₂Ni₂₁B₆ from the Materials Project. The higher the heat at saturation, the less dissolves there. The other elements' sites weren't calculated, and may be cheaper.", "Relaxing moves the nearest atoms: 4 B by 0.24 Å outwards; 3 Ni by 0.03 to 0.14 Å outwards. The Hf ends 0.13 Å off the site, and as nearest neighbours has 11 Ni at 2.36 to 2.67 Å and 4 B at 2.39 Å. By the cell's stress and the host's bulk modulus, each atom of Hf would swell the crystal by 11.3 Å³, or 132% of a mean atom's volume. For the fixed cell's strain, 0.09 eV has been taken off its energy there. For a large misfit, larger cells changed the heats by up to 0.2 eV in our three tests, and may change them by more. This state has no moments, and no run started with one on the solute.", "No site between the atoms was calculated. The cell was relaxed again after the Hf had been pushed 0.3 Å off its place, so that no symmetry could hold it. That gained no more than 0.02 eV. A lower form may still have been missed. Zero-point motion and the entropy of vibrations are left out.", "The remaining notes are on the crystal's structure and ground state.", "Learned potentials relaxed some other structures of this formula and put them higher, and DFT didn't calculate them, so one may still be lower."]}, "run_times": {"this_property": ["Choice of a supercell: 6 s on 16 vCPUs (Intel Xeon).", "r²SCAN single point, 5 runs: from 26 s (6 atoms, 3,200 k-points) to 6.0 min (96 atoms, 200 k-points) on 16 vCPUs (AMD EPYC), summing to 10 min.", "r²SCAN relaxation in a fixed cell, 3 runs (96 atoms, 3×3×3 k-mesh): from 1.9 min to 3.2 min (both of those: 5 steps) on 16 vCPUs (AMD EPYC), summing to 7.5 min.", "Together these used 4.7 vCPU-hours.", "Its runs, timed or not, include those on the perfect crystal, but not any shared ones behind its elements' energies and its competing phases."]}}